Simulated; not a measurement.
{"material": "Sr(001) on Ta-ended Ta₂N(0001) (ε-Fe₂N structure)", "family": "metal films on conducting carbides and nitrides", "design": {"metal": "Sr(001)", "substrate": "Ta2N(0001):Ta"}, "interface": "Sr(001) on Ta-ended Ta₂N(0001) (ε-Fe₂N structure)", "metal_structure": "fcc", "model": "A clean film on a clean face, at 0 K. It is strained to a common cell with at least six of its atoms to a layer, and never to a smaller one or a multiple of that, even where the two lattices match, so it usually meets the face at many different sites. The work of adhesion is the work to part them, or twice the metal's surface energy if that is less. The contact angle follows from it by the Young–Dupré equation.", "method": "r²SCAN+rVV10 with PAW at 450 eV, in the DFT code. The learned potential PET-MAD searched for the face's reconstruction and the film's placing, and DFT relaxed the lowest that it found, with the ceramic's lower half held and the film's outer layers rigid. There is no dipole correction. Each material's crystal and surface energy, and an insulator's band edges, were calculated once beforehand, and aren't among this design's timed runs.", "check_against_measurements": {"summary": "The work of adhesion was compared with published wetting, mostly read at second hand (Samsonov 1980, Xiao 1996, Nicholas 1998, Frage 2002, and others). Nearly all is of liquid drops, whose works were divided by 0.78, the median ratio of the liquids' measured tensions to the calculated surface energies. Only six pairs on these crystals were scored, too few for a verdict. Changes between Ag, Cu, Co and Ni on TiN were 0.89 J/m² off, against 1.68 for predicting none. The one change of substrate was 2.7 J/m² off, against a single doubtful angle for Co on ZrN, so the least change is supported only for a change of metal. On TiN and TiC, Ag, Cu, Co and Sn came out 0.5 to 1.2 J/m² too high. Pairs that reacted in the laboratory or were disputed were left out, though some are allowed here, such as Co on TiC. The angle was not scored, and the height is unchecked. Those six are all on the rock salt structure. Two that were found later, Cu on Mo₂C and Ag on Ti₂SnC, were missed by 0.1 and 0.2 J/m². The second was calculated to wet fully, so its value is just twice silver's surface energy. The other structures are unchecked, as are films of Sb, Bi and compounds.", "properties": {"work of adhesion": {"bar": "missed, with an error in a change of 1.30 J/m² where at most 0.45 was allowed, on 4 independent changes where 8 were needed", "least_change_taken_as_resolved": "1.5 J/m²"}}}, "known_limit": "The work to part is the strained film's, while the metal's surface energy is the unstrained one. The contact angle, the cap on the work of adhesion and any interface energy therefore mix the two, and may be biased where the strain changes the film's area by over 5%, as it does in this cell. The size of that bias wasn't calculated.", "warnings": ["This face's ending names its highest atoms, or an ionic crystal's highest cation, which needn't make up its whole outer plane."], "work_of_adhesion_J_per_m2": 0.84, "work_to_part_J_per_m2": 1.95, "work_to_part_before_sides_relax_J_per_m2": 2.01, "work_to_part_by_PET_MAD_J_per_m2": 1.61, "given_back_as_sides_relax_J_per_m2": {"film": 0.03, "ceramic": 0.03}, "contact_angle_degrees": 0, "metal_surface_energy_J_per_m2": 0.42, "ceramic_surface_energy_mean_of_both_faces_J_per_m2": 3.24, "first_layer_above_highest_ceramic_atom_angstrom": 2.85, "first_layer_to_nearest_ceramic_atom": {"Sr–Ta": {"least_angstrom": 3.03, "mean_angstrom": 3.25, "film_atoms": 6, "film_atoms_near_the_least": 4, "near_means_within_angstrom": 0.35}, "Sr–N": {"least_angstrom": 4.02, "mean_angstrom": 4.32, "film_atoms": 6, "film_atoms_near_the_least": 3, "near_means_within_angstrom": 0.35}}, "in_the_top_angstrom_of_a_cell_of_the_bare_face": "3 Ta", "area_angstrom2": 120.7, "film_principal_strains": [0.0659, 0.0256], "angle_as_laid_between_film_shortest_in_plane_bond_and_face_shortest_repeat_degrees": 0.0, "k_mesh": [3, 2, 1], "crystals": ["Ta₂N is indexed in P-31m, with a = 5.279 Å, c = 4.921 Å, as DFT relaxed it. It started from the Materials Project's entry mp-1079438, which PET-MAD relaxed first."], "structure_relaxed_by_PET_MAD": {"cell_angstrom": [[7.918, 4.572, 0.0], [-10.558, 9.143, 0.0], [0.0, 0.0, 31.284]], "elements": ["Ta", "Ta", "Ta", "Ta", "Ta", "Ta", "Ta", "Ta", "Ta", "Ta", "Ta", "Ta", "Ta", "Ta", "Ta", "N", "N", "N", "N", "N", "Ta", "Ta", "Ta", "Ta", "Ta", "Ta", "Ta", "Ta", "Ta", "Ta", "Ta", "Ta", "Ta", "Ta", "Ta", "N", "N", "N", "N", "N", "N", "N", "N", "N", "N", "Ta", "Ta", "Ta", "Ta", "Ta", "Ta", "Ta", "Ta", "Ta", "Ta", "Ta", "Ta", "Ta", "Ta", "Ta", "N", "N", "N", "N", "N", "Ta", "Ta", "Ta", "Ta", "Ta", "Ta", "Ta", "Ta", "Ta", "Ta", "Ta", "Ta", "Ta", "Ta", "Ta", "N", "N", "N", "N", "N", "N", "N", "N", "N", "N", "Sr", "Sr", "Sr", "Sr", "Sr", "Sr", "Sr", "Sr", "Sr", "Sr", "Sr", "Sr", "Sr", "Sr", "Sr", "Sr", "Sr", "Sr", "Sr", "Sr", "Sr", "Sr", "Sr", "Sr"], "positions_angstrom": [[-3.58, 6.219, 13.62], [-0.916, 1.604, 13.673], [1.698, 6.217, 13.765], [-0.909, 10.733, 13.757], [-6.237, 10.818, 13.682], [-0.961, 7.6, 13.737], [1.68, 3.064, 13.796], [4.354, 7.626, 13.855], [-6.228, 7.651, 13.86], [-3.576, 12.164, 13.78], [-3.5, 9.219, 13.854], [-0.849, 4.614, 13.85], [1.831, 9.206, 13.733], [-8.736, 9.178, 13.779], [4.437, 4.65, 13.79], [-0.007, 9.161, 12.578], [2.62, 4.609, 12.602], [-2.637, 4.573, 12.599], [-5.29, 9.166, 12.61], [-10.553, 9.14, 12.586], [-4.414, 7.649, 11.385], [-1.766, 3.064, 11.387], [0.869, 7.644, 11.349], [-1.766, 12.206, 11.361], [3.501, 3.084, 11.366], [-1.755, 6.081, 11.35], [0.878, 1.512, 11.343], [3.507, 6.096, 11.356], [0.868, 10.664, 11.343], [-4.403, 10.659, 11.359], [-1.751, 9.151, 11.345], [0.887, 4.583, 11.357], [-4.388, 4.561, 11.351], [-7.03, 9.143, 11.361], [6.17, 4.566, 11.345], [-2.648, 7.62, 10.112], [-0.004, 3.053, 10.114], [2.636, 7.623, 10.104], [-7.92, 7.628, 10.107], [5.27, 3.047, 10.11], [-5.273, 6.104, 10.112], [5.279, 6.103, 10.115], [0.002, 6.101, 10.105], [-2.643, 10.674, 10.109], [2.647, 1.532, 10.111], [-3.519, 6.095, 8.859], [-0.88, 1.523, 8.859], [1.76, 6.095, 8.859], [-0.88, 10.667, 8.859], [-6.158, 10.667, 8.859], [-0.879, 7.62, 8.859], [1.76, 3.049, 8.859], [-3.519, 3.049, 8.859], [-6.158, 7.62, 8.859], [-3.519, 12.192, 8.859], [-3.52, 9.143, 8.859], [-0.881, 4.572, 8.859], [1.759, 9.143, 8.859], [-8.799, 9.143, 8.859], [4.398, 4.572, 8.859], [0.0, 9.143, 7.675], [2.64, 4.571, 7.675], [-2.639, 4.571, 7.675], [-5.279, 9.143, 7.675], [-10.558, 9.143, 7.675], [-4.375, 7.578, 6.427], [-1.736, 3.007, 6.427], [0.904, 7.578, 6.427], [-1.736, 12.15, 6.427], [3.543, 3.007, 6.427], [-1.736, 6.136, 6.427], [0.903, 1.564, 6.427], [3.543, 6.136, 6.427], [-7.015, 6.136, 6.427], [-4.376, 10.707, 6.427], [-1.805, 9.143, 6.427], [0.834, 4.572, 6.427], [-4.445, 4.572, 6.427], [-7.084, 9.143, 6.427], [6.113, 4.572, 6.427], [-2.639, 7.62, 5.5], [0.001, 3.048, 5.5], [2.64, 7.62, 5.5], [-7.918, 7.62, 5.5], [-5.278, 12.191, 5.5], [-5.279, 6.095, 5.5], [5.279, 6.095, 5.5], [0.0, 6.095, 5.5], [-2.639, 10.667, 5.5], [-7.918, 10.667, 5.5], [6.601, 6.878, 16.7], [4.373, 10.724, 16.621], [2.112, 14.65, 16.653], [10.505, 9.265, 16.666], [0.382, 8.522, 16.625], [-1.798, 12.273, 16.687], [5.667, 3.916, 19.816], [3.474, 7.733, 19.78], [1.287, 11.549, 19.779], [9.632, 6.21, 19.815], [7.424, 10.016, 19.778], [5.225, 13.821, 19.777], [6.548, 6.98, 22.751], [4.348, 10.789, 22.751], [2.149, 14.599, 22.751], [10.507, 9.265, 22.751], [0.389, 8.503, 22.751], [-1.81, 12.313, 22.751], [5.668, 3.932, 25.784], [3.469, 7.741, 25.784], [1.269, 11.551, 25.784], [9.627, 6.218, 25.784], [7.428, 10.027, 25.784], [5.228, 13.837, 25.784]]}, "structure_relaxed_by_DFT": {"cell_angstrom": [[7.918, 4.572, 0.0], [-10.558, 9.143, 0.0], [0.0, 0.0, 31.284]], "elements": ["Ta", "Ta", "Ta", "Ta", "Ta", "Ta", "Ta", "Ta", "Ta", "Ta", "Ta", "Ta", "Ta", "Ta", "Ta", "N", "N", "N", "N", "N", "Ta", "Ta", "Ta", "Ta", "Ta", "Ta", "Ta", "Ta", "Ta", "Ta", "Ta", "Ta", "Ta", "Ta", "Ta", "N", "N", "N", "N", "N", "N", "N", "N", "N", "N", "Ta", "Ta", "Ta", "Ta", "Ta", "Ta", "Ta", "Ta", "Ta", "Ta", "Ta", "Ta", "Ta", "Ta", "Ta", "N", "N", "N", "N", "N", "Ta", "Ta", "Ta", "Ta", "Ta", "Ta", "Ta", "Ta", "Ta", "Ta", "Ta", "Ta", "Ta", "Ta", "Ta", "N", "N", "N", "N", "N", "N", "N", "N", "N", "N", "Sr", "Sr", "Sr", "Sr", "Sr", "Sr", "Sr", "Sr", "Sr", "Sr", "Sr", "Sr", "Sr", "Sr", "Sr", "Sr", "Sr", "Sr", "Sr", "Sr", "Sr", "Sr", "Sr", "Sr"], "positions_angstrom": [[-3.586, 6.217, 13.617], [-0.931, 1.622, 13.66], [1.678, 6.243, 13.738], [-0.939, 10.775, 13.74], [-6.242, 10.82, 13.66], [-0.952, 7.564, 13.724], [1.673, 3.02, 13.761], [4.35, 7.582, 13.816], [-6.227, 7.597, 13.815], [-3.573, 12.129, 13.757], [-3.462, 9.194, 13.812], [-0.821, 4.596, 13.815], [1.846, 9.18, 13.721], [-8.715, 9.158, 13.752], [4.47, 4.638, 13.757], [-0.004, 9.153, 12.594], [2.628, 4.595, 12.609], [-2.636, 4.567, 12.602], [-5.286, 9.157, 12.612], [-10.553, 9.137, 12.592], [-4.409, 7.636, 11.375], [-1.765, 3.056, 11.374], [0.869, 7.637, 11.351], [-1.766, 12.201, 11.358], [3.506, 3.068, 11.363], [-1.753, 6.08, 11.355], [0.886, 1.513, 11.355], [3.515, 6.092, 11.37], [0.88, 10.664, 11.366], [-4.4, 10.656, 11.361], [-1.757, 9.142, 11.368], [0.884, 4.573, 11.373], [-4.39, 4.558, 11.357], [-7.029, 9.138, 11.364], [6.164, 4.559, 11.358], [-2.643, 7.62, 10.121], [-0.001, 3.051, 10.121], [2.637, 7.618, 10.115], [-7.918, 7.62, 10.117], [5.274, 3.046, 10.116], [-5.277, 6.099, 10.121], [5.278, 6.097, 10.121], [0.003, 6.096, 10.115], [-2.64, 10.667, 10.117], [2.644, 1.527, 10.116], [-3.519, 6.095, 8.859], [-0.88, 1.523, 8.859], [1.76, 6.095, 8.859], [-0.88, 10.667, 8.859], [-6.158, 10.667, 8.859], [-0.879, 7.62, 8.859], [1.76, 3.049, 8.859], [-3.519, 3.049, 8.859], [-6.158, 7.62, 8.859], [-3.519, 12.192, 8.859], [-3.52, 9.143, 8.859], [-0.881, 4.572, 8.859], [1.759, 9.143, 8.859], [-8.799, 9.143, 8.859], [4.398, 4.572, 8.859], [0.0, 9.143, 7.675], [2.64, 4.571, 7.675], [-2.639, 4.571, 7.675], [-5.279, 9.143, 7.675], [-10.558, 9.143, 7.675], [-4.375, 7.578, 6.427], [-1.736, 3.007, 6.427], [0.904, 7.578, 6.427], [-1.736, 12.15, 6.427], [3.543, 3.007, 6.427], [-1.736, 6.136, 6.427], [0.903, 1.564, 6.427], [3.543, 6.136, 6.427], [-7.015, 6.136, 6.427], [-4.376, 10.707, 6.427], [-1.805, 9.143, 6.427], [0.834, 4.572, 6.427], [-4.445, 4.572, 6.427], [-7.084, 9.143, 6.427], [6.113, 4.572, 6.427], [-2.639, 7.62, 5.5], [0.001, 3.048, 5.5], [2.64, 7.62, 5.5], [-7.918, 7.62, 5.5], [-5.278, 12.191, 5.5], [-5.279, 6.095, 5.5], [5.279, 6.095, 5.5], [0.0, 6.095, 5.5], [-2.639, 10.667, 5.5], [-7.918, 10.667, 5.5], [6.568, 6.937, 16.705], [4.391, 10.716, 16.641], [2.195, 14.52, 16.639], [10.512, 9.251, 16.632], [0.354, 8.56, 16.647], [-1.818, 12.325, 16.718], [5.663, 3.908, 19.782], [3.468, 7.728, 19.764], [1.288, 11.534, 19.775], [9.647, 6.209, 19.783], [7.436, 10.02, 19.763], [5.232, 13.811, 19.774], [6.554, 6.966, 22.655], [4.354, 10.776, 22.655], [2.154, 14.586, 22.655], [10.513, 9.252, 22.655], [0.395, 8.49, 22.655], [-1.805, 12.3, 22.655], [5.674, 3.918, 25.688], [3.474, 7.728, 25.688], [1.274, 11.538, 25.688], [9.633, 6.204, 25.688], [7.433, 10.014, 25.688], [5.234, 13.824, 25.688]]}, "work_of_adhesion_is_capped": "The calculated work to part is larger than the metal's own work of cohesion, so the work of adhesion is the latter. The work to part is the interface's, and a margin of under about 0.1 J/m² doesn't settle which would break first.", "run_times": ["search of a film's placings with PET-MAD (114 atoms): 83 s on 16 vCPUs (AMD EPYC).", "r²SCAN+rVV10 relaxation of a slab, 5 runs (24 to 114 atoms): 27 to 362 s each on 16 vCPUs (AMD EPYC, Intel Xeon)."]}